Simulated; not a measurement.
{"material": "amorphous Sb₃₁As₁₉Se₅₀", "nominal_atomic_percent": {"As": 19.0, "Sb": 31.0, "Se": 50.0}, "how_its_cells_were_made": "A learned potential (a NEP) cooled 6 melts of about 100 atoms (starting temperature 1200 K) at 0.7 K/ps, under 0.3 GPa, and another, PET-MAD, annealed them. VASP, in r²SCAN+rVV10 without spin, then relaxed each glass's atoms and volume at 0 K. The melts were cooled under a load, which was chosen to bring six trial glasses near their measured densities. So fast a quench leaves more disorder than a real glass has, and the composition may really crystallise or unmix.", "cell": "Number 1 of 6. One cell's values scatter about the glass's.", "atoms_in_the_cell": {"As": 19, "Sb": 31, "Se": 50}, "structure": {"method": "A learned potential's quench, last relaxed in r²SCAN+rVV10 by our DFT code.", "cubic_cell_side_angstrom": 14.422, "positions_angstrom": {"As": [[9.73, 4.8, 9.66], [7.78, 3.41, 1.78], [0.85, 10.42, 12.7], [8.36, 1.72, 9.69], [2.94, 9.14, 12.65], [8.55, 13.92, 1.23], [8.54, 1.39, 2.84], [5.18, 3.52, 1.6], [12.02, 7.26, 8.68], [0.65, 1.65, 1.41], [9.88, 6.37, 7.7], [7.17, 0.55, 4.6], [7.17, 1.04, 11.73], [0.91, 4.05, 2.1], [9.73, 9.49, 10.05], [6.44, 9.07, 11.95], [8.28, 7.88, 8.89], [10.18, 12.82, 2.69], [10.03, 11.2, 8.26]], "Sb": [[9.26, 13.42, 5.32], [13.35, 13.19, 4.56], [13.96, 6.22, 7.01], [11.14, 2.12, 3.59], [12.25, 10.13, 7.1], [3.15, 0.6, 1.62], [5.36, 13.32, 9.17], [3.91, 9.22, 0.75], [1.13, 2.53, 13.35], [9.39, 2.86, 13.98], [8.33, 5.32, 3.95], [10.67, 10.72, 0.07], [0.43, 2.49, 5.79], [7.06, 6.41, 14.35], [4.97, 5.3, 10.82], [1.99, 0.28, 11.04], [3.07, 10.14, 5.45], [9.75, 13.36, 11.37], [1.14, 9.52, 3.14], [7.22, 2.57, 6.41], [11.17, 7.61, 4.61], [5.42, 7.92, 7.44], [5.56, 12.5, 3.89], [1.92, 7.07, 8.94], [3.34, 2.94, 8.5], [13.86, 9.51, 10.5], [12.87, 5.24, 13.85], [8.0, 8.93, 3.03], [13.91, 8.87, 0.08], [2.08, 13.31, 7.07], [0.54, 12.81, 13.92]], "Se": [[4.37, 7.79, 9.97], [12.86, 10.81, 1.46], [2.4, 4.13, 6.4], [10.23, 5.26, 13.71], [6.12, 4.49, 4.96], [0.34, 7.15, 11.13], [10.3, 7.78, 2.16], [11.49, 12.44, 9.7], [4.55, 14.39, 6.94], [9.56, 3.44, 5.83], [8.06, 14.08, 8.48], [6.44, 6.83, 2.45], [10.45, 1.45, 10.88], [2.61, 12.56, 9.7], [12.96, 4.56, 1.96], [6.47, 12.78, 1.42], [7.79, 10.76, 10.83], [13.82, 7.26, 4.61], [7.8, 8.89, 13.98], [2.38, 11.31, 1.58], [1.33, 14.0, 4.35], [14.04, 13.94, 11.69], [2.94, 13.6, 13.24], [8.13, 6.33, 10.75], [4.54, 1.97, 14.29], [11.94, 5.49, 10.33], [2.46, 7.53, 2.12], [5.16, 10.41, 7.54], [1.64, 4.89, 14.37], [0.67, 0.99, 7.94], [12.08, 0.84, 5.65], [8.11, 7.84, 5.35], [12.86, 3.93, 6.78], [2.47, 4.37, 10.61], [7.27, 3.33, 12.52], [5.0, 1.11, 10.71], [1.21, 9.55, 8.56], [11.39, 12.97, 13.35], [7.6, 11.48, 5.14], [13.5, 12.41, 7.12], [4.98, 9.9, 3.68], [5.41, 4.55, 8.32], [4.76, 10.78, 12.39], [13.05, 2.95, 12.73], [4.21, 2.29, 3.38], [11.82, 0.05, 2.01], [3.1, 7.63, 6.03], [11.76, 8.83, 12.98], [11.26, 10.21, 4.73], [4.67, 6.7, 13.58]]}}, "density": {"method": "The volume that VASP's r²SCAN+rVV10 gave after the learned potential's quench.", "known_error": "It was about 4% under the measured density in 32 chalcogenide glasses and films.", "g_per_cm3": 5.06}, "thermal_conductivity": {"method": "Calculated by the harmonic theory of Allen and Feldman, in r²SCAN+rVV10 without spin, by our plane-wave PAW DFT code. That relaxed the cell's atoms again at its volume, to 0.003 eV/Å, and found its force constants by perturbation theory, at 300 eV and Γ. They were interpolated to 4×4×4 wavevectors, with the long-ranged forces of the Born charges. A mode's diffusivity sums its couplings to the others by the heat flux, and we gave that sum's delta function a Gaussian's standard deviation of 0.35 meV, which is four spacings of the lower half of the modes. The modes have Bose–Einstein statistics, and the structure is frozen at every temperature. Anharmonicity, the long free paths of sound waves, any electrons' heat and a film's interfaces are left out.", "known_error": "It usually reads low, and it failed its check on changes. For about 35 chalcogenide glasses and films at room temperature, it gave a median of about 0.75 of the measured value, and 0.6 to 1.15 for eight in ten. Most bulk selenides read about 0.7, as did Ge₂Sb₂Te₅, the best-measured film, while one laboratory's films and two Te-rich glasses mostly read high. It followed the changes among bulk Ge–Ga–Se glasses, but among like tellurides it did worse than assuming none. Other temperatures are unchecked, and many such glasses soften or crystallise below 600 K.", "cautions": ["Some of these results are doubtful; see the notes after them."], "at_300_k_w_per_m_k": 0.157, "along_x_y_and_z_at_300_k_w_per_m_k": [0.172, 0.142, 0.157], "by_temperature_w_per_m_k": {"100 K": 0.143, "150 K": 0.151, "200 K": 0.154, "250 K": 0.156, "300 K": 0.157, "400 K": 0.158, "500 K": 0.158, "600 K": 0.158}, "notes_on_the_results": {"cautions": ["In this cell, some interpolated modes away from Γ are imaginary, and are left out."]}}, "dielectric_response": {"method": "Perturbation theory in r²SCAN+rVV10 by our DFT code, on one shifted k-point, with the ions' part from the harmonic modes at Γ. One soft mode can dominate that part in a cell.", "known_error": "These weren't checked against measurements, and defect levels in a quenched cell's gap can inflate them. In 99 chalcogenide cells the electronic constant was a median 6% above that of a method in VASP, and the static one 9%. In this cell, the program warned that the k-points may be too few for this response.", "electronic_dielectric_constant": 11.6, "static_dielectric_constant": 27.8, "mean_born_charges_e": {"As": 0.34, "Sb": 2.92, "Se": -1.94}}, "run_times": ["r²SCAN+rVV10 relaxation, perturbation theory with a field and Allen–Feldman sums in our DFT code (100 atoms): 1,348 s on 16 vCPUs (AMD EPYC)."]}